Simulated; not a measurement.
{"formula": "Cs3Cu2I5", "space_group": "Pnma", "property": "the gap and the moments in a hybrid functional", "method": {"name": "a hybrid functional, starting from the crystal as relaxed in r²SCAN+rVV10", "program": "dft", "settings": {"hybrid": "B3LYP"}, "run_in": "B3LYP", "as_run": ["The DFT code calculated the crystal as relaxed in r²SCAN+rVV10, with no atom moved, in B3LYP, which has 20% exact exchange at every range, with parameters fitted to molecules."], "in_general": "Bands and any moments are made self-consistent in the hybrid from the ground state's magnetic order, with atoms held and without spin–orbit coupling. The less a crystal screens, the more exact exchange it needs. In our tests against 125 nonmagnetic solids' measured gaps, HSE06 was mostly nearer where PBE0 gave under 5 eV, which averaged 0.5 too wide. PBE0 was nearer above. Beyond 6.5 eV both fell short. The DFT code gives the levels and the moments, and our own scripts find the band edges among them.", "caveats": ["Spin–orbit coupling, which is left out, may narrow this gap. In our tests on 207 iodides, pooled over methods from PBE and r²SCAN to hybrids and G₀W₀, it took 0.2 eV off the gap in the median, and up to 0.5."]}, "notes": ["The DFT code calculated the crystal as relaxed in r²SCAN+rVV10, with no atom moved, in B3LYP, which has 20% exact exchange at every range, with parameters fitted to molecules."], "values": {"band_gap_by_B3LYP_in_eV": 4.2}, "structure": {"cell": {"a": 10.089, "b": 11.576, "c": 14.145}, "sites": [["Cs", "4c", 0.0887, 0.25, 0.0505], ["Cs", "8d", 0.0521, 0.5107, 0.3224], ["Cu", "4c", 0.2118, 0.25, 0.4548], ["Cu", "4c", 0.2409, 0.25, 0.6268], ["I", "4c", 0.1593, 0.25, 0.7938], ["I", "4c", 0.2957, 0.25, 0.2841], ["I", "4c", 0.4615, 0.25, 0.0116], ["I", "8d", 0.1938, 0.5589, 0.0497]], "relaxed_in": "r²SCAN+rVV10", "starting_structure": "a measured one from the Crystallography Open Database"}, "notes_on_the_results": {"notes": ["Band gap (B3LYP): 4.20 eV, direct, at Γ. Spin–orbit coupling, which is left out, may narrow this gap. In our tests on 207 iodides, pooled over methods from PBE and r²SCAN to hybrids and G₀W₀, it took 0.2 eV off the gap in the median, and up to 0.5. r²SCAN+rVV10's own gap is 2.95 eV, and direct."]}, "run_times": {"this_calculation": ["B3LYP single point (40 atoms, 4 k-points): 78 s on 32 vCPUs (AMD EPYC)."]}}